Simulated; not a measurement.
{"formula": "Ba3Cu3Si2", "space_group": "R-3m", "property": "Bader charges", "method": {"name": "r²SCAN, with Bader's analysis of the density", "program": "our DFT code", "known_error": "In our tests on over 100 crystals, our DFT code's and VASP's mean charges of an element differed by 0.01 e in the median, and by about 0.3 e at most, in perchlorates, where our DFT code's match a calculation with all the electrons."}, "notes": ["Sites are numbered by element in the order of the structure's list, and are given only where an element's atoms differ by 0.05 e or more.", "A Bader charge is not an oxidation state: in a salt it's usually smaller, and in an alloy it also counts how the atoms share the space.", "Our own script averages the atoms' charges, and gives any maximum of the density on a bond between two like atoms of a non-metal or metalloid to those atoms.", "Electrons between the atoms, as in an electride, count as an atom's unless the density has a maximum there."], "values": {"mean_charges_e": {"Ba": 1.11, "Cu": -0.42, "Si": -1.04}, "charges_of_unlike_sites_e": {"Ba1": 1.18, "Ba2": 1.08}, "mean_basin_volumes_Å3": {"Ba": 27.7, "Cu": 19.4, "Si": 28.4}}, "structure": {"cell": {"a": 5.808, "c": 20.339}, "sites": [["Ba", "3a", 0, 0, 0], ["Ba", "6c", 0, 0, 0.4139], ["Cu", "9d", 0.5, 0, 0.5], ["Si", "6c", 0, 0, 0.248]], "relaxed_in": "r²SCAN", "starting_structure": "a calculated one, made by putting other elements into a structure from the Materials Project or the Crystallography Open Database and relaxing it with the learned potential PET-OMat"}, "ground_state": {"method": "r²SCAN", "program": "our DFT code", "energy_above_hull_meV_per_atom": 23, "magnetic_order": "none"}, "run_times": {"this_property": ["Our DFT code, r²SCAN single point with Bader charges (8 atoms, 675 k-points): 28 s on 4 vCPUs (AMD EPYC)."]}}